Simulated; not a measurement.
{"formula": "LaOI", "space_group": "P4/nmm", "property": "Bader charges", "method": {"name": "r²SCAN+rVV10, with Bader's analysis of the density", "program": "our DFT code", "known_error": "In our tests on over 100 crystals, our DFT code's and VASP's mean charges of an element differed by 0.01 e in the median, and by about 0.3 e at most, in perchlorates, where our DFT code's match a calculation with all the electrons."}, "notes": ["A Bader charge is not an oxidation state: in a salt it's usually smaller, and in an alloy it also counts how the atoms share the space.", "Our own script averages the atoms' charges, and gives any maximum of the density on a bond between two like atoms of a non-metal or metalloid to those atoms.", "The values leave out spin–orbit coupling.", "The remaining notes are on the crystal's structure and ground state.", "The gap in r²SCAN+rVV10 is typically 20 to 30% too narrow, by our tests.", "With spin–orbit coupling a gap in r²SCAN+rVV10 is usually too narrow, so it needn't be nearer the real one than the gap without."], "values": {"mean_charges_e": {"La": 2.06, "O": -1.35, "I": -0.71}, "mean_basin_volumes_Å3": {"La": 20.1, "O": 13.4, "I": 45.3}}, "structure": {"origin_choice": 2, "cell": {"a": 4.153, "c": 9.135}, "sites": [["La", "2c", 0.25, 0.25, 0.1297], ["O", "2a", 0.75, 0.25, 0], ["I", "2c", 0.25, 0.25, 0.666]], "relaxed_in": "r²SCAN+rVV10", "starting_structure": "a measured one from the Crystallography Open Database"}, "ground_state": {"method": "r²SCAN+rVV10", "program": "our DFT code", "energy_above_hull_meV_per_atom": 0, "magnetic_order": "none"}, "run_times": {"this_property": ["Our DFT code, r²SCAN+rVV10 single point with Bader charges (6 atoms, 256 k-points): 10 s on 4 vCPUs (AMD EPYC)."]}}